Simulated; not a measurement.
{"formula": "HfV2MoO6", "space_group": "R3", "property": "surface energy and band edges", "of": {"face": "(1 0 -1 1)", "terminations": ["O, with V at 0.41 Å, O at 0.83 Å and O at 1.30 Å beneath it as cut", "Mo, with O at 0.39 Å beneath it as cut"]}, "method": {"name": "r²SCAN+U (U = 1 eV on V and 2.7 eV on Mo) on a slab", "program": "our DFT code"}, "notes": ["The cut breaks 11.4 Mo–O (2.13 to 2.15 Å) and 11.4 V–O (1.98 to 2.12 Å) bonds per nm², for the two new faces together.", "The slab's two sides differ, so its energy and stress are their means, and any pair of numbers is in the order of the terminations.", "With a U, the d or f electrons at a face may have several states, and no other was sought.", "The slab is bare and stoichiometric. A learned potential (PET-OMat) chose its cut.", "The values leave out spin–orbit coupling.", "The remaining notes are on the crystal's structure and ground state.", "In r²SCAN+U, our DFT code puts Mo₂O₃, of which our lists have no measured sample, 0.2 eV per Mo below a mixture of Mo and MoO₂, with the metal at its fitted energy. VASP, whose U acts on other orbitals, puts it 0.1 eV above. So the energy of a reaction in which trivalent Mo changes its valence is unsure by a few tenths of an eV per Mo, which can bear on the energy above the hull.", "The gap in r²SCAN+U may be too narrow, but a U on Mo or W can also open a gap in a crystal that is really a metal.", "r²SCAN+U can choose the wrong magnetic order, or give one to a crystal that really has none."], "caution": "Some of these results are doubtful; see the notes after them.", "structure": {"cell": {"a": 5.218, "c": 14.505}, "sites": [["Hf", "3a", 0, 0, 0], ["V", "3a", 0, 0, 0.198], ["V", "3a", 0, 0, 0.7017], ["Mo", "3a", 0, 0, 0.5042], ["O", "9b", 0.0013, 0.3029, 0.6045], ["O", "9b", 0.0321, 0.6807, 0.7655]], "relaxed_in": "r²SCAN+U (U = 1 eV on V and 2.7 eV on Mo)", "starting_structure": "a calculated one from the Alexandria database", "slab": {"atoms": 100, "thickness_A": 21.6, "surface_cell": {"a": 5.22, "b": 10.13, "gamma": 90.0}}}, "values": {"mean_surface_energy_J_per_m2": null, "ionisation_energy_eV": null, "electron_affinity_eV": null}, "ground_state": {"method": "r²SCAN+U", "program": "our DFT code", "energy_above_hull_meV_per_atom": 65, "magnetic_order": "antiferromagnetic"}, "notes_on_the_results": {"notes": ["Those differ slightly, which adds to the error of any difference between the runs, and can by itself fail a check.", "As cut, the slab has an electric field inside, from a polar cut or from charge that passes between its sides, and it wasn't relaxed. Another termination of this face needn't have one. Such a field tilts a slab's levels, and makes its energy depend on its thickness. So its figures are unreliable, and none is given as a value.", "The remaining notes are on the crystal's structure and ground state.", "The crystal's relaxation began in space group P1 with 10 atoms in the primitive cell, and ended within 0.03 Å of the higher symmetry of space group R3.", "The lowest calculated mixture of competing phases rests on the fitted energy of Mo, with which that metal's compounds are usually off by 0.1 eV for each of its atoms, and seldom by over 0.3. Alloys and other metal-rich compounds of Mo are left out in r²SCAN+U, and one of them might lower the mixture."], "on_the_method": {"known_error": "None applies, since it gives no value."}}, "run_times": {"this_property": ["The learned potential PET-OMat, first guess at the structure, which DFT may not use (20 atoms): 9 s on 4 vCPUs (AMD EPYC).", "The learned potential PET-OMat, screening and relaxations of candidate slabs, 8 runs: from 7 s (at most 96 atoms) to 6.3 min (at most 196 atoms, 7 faces) on 16 vCPUs, summing to 15 min.", "Our DFT code, r²SCAN+U single point (60 atoms, 36 k-points, spin-polarised, cell with vacuum): 24 min on 16 vCPUs (AMD EPYC).", "Our DFT code, r²SCAN+U single point (60 atoms, 121 k-points, spin-polarised, cell with vacuum): 44 min on 32 vCPUs (Intel Xeon).", "Our DFT code, r²SCAN+U single point, 24 runs (spin-polarised): from 17 s (20 atoms, 156 k-points) to 57 min (160 atoms, 12 k-points, cell with vacuum) on 16 vCPUs, summing to 4.4 h.", "Our DFT code, r²SCAN+U single point, 8 runs (spin-polarised, cell with vacuum): from 13 min (100 atoms, 66 k-points) to 1.8 h (160 atoms, 44 k-points) on 32 vCPUs, summing to 5.9 h.", "Our DFT code, r²SCAN+U relaxation in a fixed cell, 6 runs (spin-polarised): from 2.5 min (20 atoms, 156 k-points, 7 steps) to 58 min (100 atoms, 10 k-points, cell with vacuum, 20 steps) on 16 vCPUs, summing to 1.9 h.", "Our DFT code, r²SCAN+U relaxation in a fixed cell, 4 runs (spin-polarised): from 8.8 min (20 atoms, 1,188 k-points, 6 steps) to 76 min (160 atoms, 21 k-points, cell with vacuum, 11 steps) on 32 vCPUs (Intel Xeon), summing to 2.6 h.", "Our DFT code, r²SCAN+U single point with band energies, 3 runs (spin-polarised): from 14 s (20 atoms, 98 k-points, bands at 1 k-point) to 43 min (160 atoms, 12 k-points, bands at 22 k-points, cell with vacuum) on 16 vCPUs, summing to 51 min.", "Our DFT code, r²SCAN+U single point with band energies (20 atoms, 32 k-points, bands at 1 k-point, spin-polarised): 10 s on 4 vCPUs (AMD EPYC).", "Our DFT code, r²SCAN+U single point with band energies (160 atoms, 44 k-points, bands at 22 k-points, spin-polarised, cell with vacuum): 64 min on 32 vCPUs (Intel Xeon).", "Our DFT code, HSE06 single point with band energies (20 atoms, 32 k-points, bands at 2 k-points, spin-polarised): 73 s on 16 vCPUs (AMD EPYC).", "Our DFT code, HSE06 single point (80 atoms, 4 k-points, spin-polarised, cell with vacuum): 2.5 h on 32 vCPUs (Intel Xeon).", "Together these used 534 vCPU-hours.", "These runs were for 9 cuts of its faces together."]}}